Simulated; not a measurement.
{"formula": "Zn2Ga4Al3", "space_group": "P3m1", "property": "optical response and colour of a metal", "method": {"name": "r²SCAN", "program": "dft", "known_error": "In our tests on 21 metals, its reflectance near 633 nm missed the measured one by 4 percentage points in the median, but by 19 to 28 in copper, TiN and AuAl₂, and in an earlier test by 38 in VN."}, "notes": ["The spectrum is that of independent particles, without local fields or spin–orbit coupling. The free electrons' damping isn't calculated, but taken as 0.1 eV. The transitions between bands are smeared by 0.1 eV, and their lifetimes, which would smooth peaks and dips, are left out.", "A reflectance is a flat surface's at normal incidence, and the colour is that of its mirror reflection in daylight. They and ε are means over polarisations. The film is free-standing and has that mean ε, and the sunlight is AM1.5G. The sphere is far smaller than the wavelength, and a value for a range is a mean over photon energy.", "The lowest plasmon is taken as the first energy at which ε₁ rises through zero with an ε₂ under 2, or under 5 if that zero is sharp. The strongest peak of energy loss can lie far higher. Over 8 eV ε₁ often grazes zero, so the plasmon can be many eV wide, and another zero could have counted. Its energy hasn't been tested against measurement."], "values": {"unscreened_plasma_energy_of_free_electrons_eV": 10.15, "least_unscreened_plasma_energy_over_polarisations_eV": 10.06, "polarisation_of_plasmon_and_onset": "none, as they are those of the mean ε", "lowest_plasmon_eV": 14.11, "interband_onset_eV": null, "reflectance_percent": {"450 nm": 95, "550 nm": 95, "633 nm": 95, "650 nm": 95}, "permittivity_at_633_nm": {"ε1": -59, "ε2": 12}, "interband_ε2": {"0.5 eV": 337, "0.75 eV": 141, "1 eV": 72, "1.25 eV": 47, "1.5 eV": 27, "2 eV": 10, "3 eV": 3.3, "5 eV": 0.84}, "plasmonic_quality_−ε1/ε2_at_633_nm": 4.7, "colour_CIELAB": {"L*": 98, "a*": 0, "b*": 0, "C*": 0}, "sunlight_absorbed_by_an_opaque_piece_percent": 5, "daylight_through_a_10_nm_film_percent": 9, "width_of_hyperbolic_range_eV": 0.0, "absorption_of_a_small_sphere_in_water_um2_per_um3": {"400 to 700 nm": 1.5, "700 to 1350 nm": 0.4}, "mean_interband_ε2_from_800_to_2500_nm": 101}, "structure": {"cell": {"a": 2.859, "c": 21.111}, "sites": [["Zn", "1a", 0, 0, 0], ["Zn", "1a", 0, 0, 0.2096], ["Ga", "1a", 0, 0, 0.331], ["Ga", "1a", 0, 0, 0.5519], ["Ga", "1b", "1/3", "2/3", 0.6685], ["Ga", "1b", "1/3", "2/3", 0.8917], ["Al", "1a", 0, 0, 0.7799], ["Al", "1b", "1/3", "2/3", 0.1053], ["Al", "1b", "1/3", "2/3", 0.4404]], "relaxed_in": "r²SCAN", "starting_structure": "a calculated one from the Alexandria database"}, "ground_state": {"method": "r²SCAN", "program": "dft", "energy_above_hull_meV_per_atom": 123, "magnetic_order": "none"}, "notes_on_the_results": {"notes": ["The free electrons' plasma energy is 10.15 eV (10.1 across c and 10.3 along c). With the transitions between bands, the lowest plasmon lies at 14.11 eV, where the mean ε₁ rises through zero and ε₂, with the free electrons' part, is 0.17.", "The mean ε₂ of the transitions between bands is already over 1 at 0.3 eV, the lowest energy that is looked at, so no onset is given. But it falls under 1 higher up. Counting only energies below 5 eV, it stays there longest from 4.78 eV, and that stretch lasts up to 19 eV, as far as is looked. A clear window, in which it stays under 1 just above the plasmon, is looked for only where the plasmon lies under 5 eV.", "The absorption of a small sphere of it in water has no strong, clear peak between 0.5 and 5 eV, but rises to 21 μm² per μm³ by 5 eV. The sphere's plasmon needs ε₁ near −3.5 and a small ε₂."]}, "run_times": {"this_property": ["r²SCAN single point with independent-particle optics (9 atoms, 450 k-points, 92 bands, k·p interpolation between the k-points): 2.0 min on 4 vCPUs (AMD EPYC)."]}}